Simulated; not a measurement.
{"formula": "Hf2RhPd", "space_group": "C2/m", "property": "relaxed structure and formation energy", "method": {"name": "r²SCAN", "program": "dft", "known_error": "On alloys and other crystals with few anions or none in our tests, it missed measured formation enthalpies by 0.05 eV per atom and volumes by 1.5% on average. Its competing phases and elements may have used any of our builds. Put on one zero, their energies agreed within 0.13 meV per atom in nine of ten, but about one magnetic run in fifty ended in another state."}, "notes": ["A learned potential took the relaxation's first steps, and DFT finished it. No distortion of lower symmetry was looked for, except any that an order of spins or orbitals brings, so the crystal may be unstable against one.", "The values with spin–orbit coupling rest on a further run, with no atom moved. All the others leave it out.", "The hull is built from a list of measured and predicted phases of these elements, in the same method. Most of those were relaxed by a learned potential and then loosely by DFT, which in a few left the potential's cell as it was.", "In our tests the cohesive energies of 22 transition metals missed by 0.4 eV per atom on average, and a compound carries its elements' errors in proportion.", "The states at the Fermi level are averaged over about 0.1 eV.", "A label such as Hf1 counts that element's sites, in the structure's order.", "The formation energy is relative to hcp Hf, fcc Rh and fcc Pd (ferromagnetic in r²SCAN, unlike the real metal; the moments lower that metal by about 10 meV per Pd atom)."], "values": {"formation_energy_eV_per_atom": -0.813, "energy_above_hull_meV_per_atom": 1, "cohesive_energy_eV_per_atom": 6.38, "band_gap_eV": 0.0, "states_at_fermi_level_per_eV_per_atom": 0.64, "unenhanced_sommerfeld_coefficient_mJ_per_K2_per_mol_of_atoms": 1.52, "density_g_per_cm3": 13.01, "volume_Å3_per_atom": 18.07, "magnetic_order": "none", "formation_energy_with_spin_orbit_eV_per_atom": -0.817, "band_gap_with_spin_orbit_eV": 0.0, "states_at_fermi_level_with_spin_orbit_per_eV_per_atom": 0.64, "dimensions_of_bonding": 3, "is_polar": false, "nearest_neighbours_Å": {"Hf–Rh": 2.66, "Hf–Pd": 2.76}, "neighbours": {"Hf1": "4 Rh (2 at 2.73 and 2 at 2.84 Å), 3 Pd (1 at 2.76 and 2 at 2.82 Å) and 8 Hf at 3.25 to 3.63 Å", "Hf2": "3 Rh (1 at 2.66 and 2 at 2.74 Å), 4 Pd (2 at 2.83 and 2 at 2.89 Å) and 6 Hf (2 at 3.25, 2 at 3.40 and 2 at 3.49 Å)", "Rh": "7 Hf at 2.66 to 2.84 Å, 1 Pd at 2.87 Å and 1 Rh at 2.88 Å", "Pd": "7 Hf at 2.76 to 2.89 Å, 3 Pd (1 at 2.85 and 2 at 3.25 Å) and 1 Rh at 2.87 Å"}, "lowest_mixture_of_other_formulas": [{"formula": "HfRh", "space_group": "Cmcm", "share_of_atoms": 0.5, "formation_energy_eV_per_atom": -0.946, "structure_is_by_analogy": true}, {"formula": "HfPd", "space_group": "Cmcm", "share_of_atoms": 0.5, "formation_energy_eV_per_atom": -0.684, "structure_is_from": "the Materials Project"}], "energy_above_that_mixture_meV_per_atom": 1}, "structure": {"cell": {"a": 13.377, "b": 3.252, "c": 8.776, "beta": 130.76}, "sites": [["Hf", "4i", 0.1379, 0, 0.2564], ["Hf", "4i", 0.1457, 0, 0.7763], ["Rh", "4i", 0.4081, 0, 0.0339], ["Pd", "4i", 0.4098, 0, 0.5347]], "relaxed_in": "r²SCAN", "before_relaxation": {"source": "a calculated one from the Open Quantum Materials Database", "space_group": "C2/m", "cell": {"a": 13.415, "b": 3.276, "c": 8.793, "beta": 130.82}, "sites": [["Hf", "4i", 0.138, 0, 0.2561], ["Hf", "4i", 0.146, 0, 0.777], ["Rh", "4i", 0.4077, 0, 0.0333], ["Pd", "4i", 0.4092, 0, 0.5339]]}}, "notes_on_the_results": {"notes": ["Another structure of this formula, one built by analogy with a form of RhPdGe₂, in space group Pmc2_1, lies 15 meV per atom above the crystal.", "The relaxed crystal is itself among the listed phases, one from OQMD.", "No lower state came from starting with parallel or opposed spins."]}, "run_times": {"relaxation_and_ground_state": ["The learned potential PET-MAD, first guess at the structure, which DFT may not use (8 atoms): 12 s on 4 vCPUs (AMD EPYC).", "r²SCAN single point, 10 runs (8 atoms): from 13 s (216 k-points, light settings) to 38 s (216 k-points, spin-polarised, light settings) on 4 vCPUs (AMD EPYC), summing to 3.9 min.", "r²SCAN single point, 3 runs: from 12 s (8 atoms, 648 k-points) to 33 s (16 atoms, 144 k-points, spin-polarised, light settings) on 16 vCPUs (AMD EPYC), summing to 71 s.", "r²SCAN relaxation (8 atoms, 300 k-points, 6 steps): 16 s on 16 vCPUs (AMD EPYC).", "r²SCAN single point with band energies (8 atoms, 288 k-points, bands at 414 k-points): 21 s on 16 vCPUs (AMD EPYC).", "r²SCAN single point with density of states (8 atoms, 135 k-points, 1,080-point k-mesh for the density of states): 18 s on 16 vCPUs (AMD EPYC).", "r²SCAN+SOC single point with density of states (8 atoms, 135 k-points, 1,080-point k-mesh for the density of states): 48 s on 16 vCPUs (AMD EPYC).", "Together these used 63 vCPU-minutes."]}}